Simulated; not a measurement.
{"formula": "Rb2MnBr5", "space_group": "I4mm", "property": "band gap", "method": {"name": "HSE06, without phonons or spin–orbit coupling", "program": "dft", "known_error": "We have no test on such magnets, and in our tests on 44 magnetic insulators of 3d metals HSE06 missed the measured gap by 0.7 eV on average."}, "notes": ["The least direct gap is taken within one spin.", "HSE06 can hold up moments and open a false gap in a compound that is really a metal, as many with one d electron or a mixed valence are.", "Coordinates of k are in the reciprocal axes of the conventional cell.", "The remaining notes are on the crystal's structure and ground state.", "r²SCAN+U+rVV10 can choose the wrong magnetic order, or give one to a crystal that really has none."], "values": {"band_gap_eV": 1.19, "gap_type": "indirect", "valence_top_at": "Γ", "conduction_bottom_at": "zone-boundary point k = (0.5, 0.5, 0.5)", "least_direct_gap_eV": 1.38, "least_direct_gap_at": "zone-boundary point k = (0.5, 0.5, 0)", "sizes_of_the_largest_moments_within_atomic_spheres_μB": {"Mn": 3.95}}, "structure": {"cell": {"a": 7.593, "c": 9.627}, "sites": [["Rb", "4b", 0, 0.5, 0], ["Mn", "2a", 0, 0, 0.2131], ["Br", "2a", 0, 0, 0.954], ["Br", "8c", 0.2282, 0.2282, 0.2542]], "relaxed_in": "r²SCAN+U+rVV10 (U = 1.7 eV on Mn)", "starting_structure": "a calculated one from the Alexandria database"}, "ground_state": {"method": "r²SCAN+U+rVV10", "program": "dft", "energy_above_hull_meV_per_atom": 45, "band_gap_eV": 0.54, "magnetic_order": "ferromagnetic"}, "notes_on_the_results": {"notes": ["Both edges belong to the majority spin."]}, "run_times": {"this_property": ["HSE06 single point with band energies (8 atoms, 3×3×3 k-mesh, bands at 5 k-points, spin-polarised): 26 s on 16 vCPUs (AMD EPYC)."]}}